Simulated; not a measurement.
{"material": "amorphous Si₀.₆Hf₀.₄O₂ on GaN", "family": "amorphous insulators on GaN and silicon carbide", "design": {"channel": "GaN", "host": "Si", "guest": "Hf", "share": 0.4, "nitrogen": 0}, "what": "one periodic stack of amorphous Si₀.₆Hf₀.₄O₂ and GaN(0001), with two interfaces", "formula": "Ga120Hf15H18N120O85Si23", "method": "Quenched from the melt with the learned potential PET-MAD, and partly relaxed in r²SCAN with the channel's inner planes held. The barriers use this stack's line-up, HSE06 edges for the channel, and dielectric-dependent PBE0 edges for the vibrating glass. The channel is two mirrored halves, whose backs are capped with hydrogen and face each other across a gap.", "check_against_measurements": {"summary": "Barriers for holes were compared with 18 photoemission values from three groups, mostly of simple oxides on GaN. A change of insulator within one group's values was 0.63 eV off, against 1.03 eV for predicting no change, but among the metal oxides alone it was hardly better than predicting no change. Barriers for electrons failed the same check (1.6 eV off, no better than no change), and oxynitrides, the interface's own dipole and the other properties are unchecked.", "properties": {"barrier for holes": {"bar": "missed, with an error in a change of 0.63 eV, where 0.5 was allowed and predicting no change gives 1.03", "least_change_taken_as_resolved": "0.65 eV"}}, "failed": {"barrier for electrons": "an error in a change of 1.63 eV, against a bar of 0.50 and 1.60 for predicting no change"}}, "known_limit": "Against 12 measured cases on GaN and SiC, ten of this method's conduction edges were within about 0.8 eV, as often high as low. MgO's was about 3 eV too low, and that of an oxide of Al and Ti 1.5 eV too high. So a change in the barrier for electrons between insulators was no better than predicting none.", "caveats": ["By our own rule, a cell is partly crystallised if its cations' strongest Bragg peak is over half a perfect crystal's. Glassy ones have 0.15 to 0.4 of it, and some lie between.", "The hybrid's gaps of these glasses can miss those of real films by about 2 eV either way. Silica's is 9.9 eV against a measured 8.9 (Afanas'ev and Stesmans, 2000), and MgO's barriers on GaN are 2.3 eV for holes and 0.1 for electrons, against a measured 1.2 and 2.8 (Supardan and colleagues, 2019)."], "against_photoemission": "This very pair wasn't compared. In the check's SiO₂ on GaN, the barrier for holes is within 0.1 eV of the median of 2 series of measurements (whose values span 1.2 eV). This design may miss by another amount.", "quench_ps": 13.8, "partly_crystallised": false, "strongest_bragg_peak_of_the_cations": 0.241, "barriers_ev": {"electrons": 3.001, "holes": 1.825}, "r2scan_gap_at_one_k_point_ev": 2.426, "largest_force_left_ev_angstrom": 0.08, "structure_from_learned_potential": {"lattice_angstrom": [[9.567, 5.524, 0.0], [-9.567, 5.524, 0.0], [0.0, 0.0, 46.244]], "sites_fractional": [["Ga", 0.0016, 0.4986, 0.6073], ["Ga", 0.1692, 0.8383, 0.6059], ["Ga", 0.0055, 0.0033, 0.6068], ["Ga", 0.1653, 0.3301, 0.6045], ["Ga", 0.3339, 0.6625, 0.6095], ["Ga", 0.3388, 0.1661, 0.6055], ["Ga", 0.5026, 0.5015, 0.6046], ["Ga", 0.6666, 0.8347, 0.6066], ["Ga", 0.5006, 0.9982, 0.6054], ["Ga", 0.6724, 0.3377, 0.607], ["Ga", 0.8382, 0.668, 0.6075], ["Ga", 0.8353, 0.1678, 0.6049], ["N", 0.1694, 0.6673, 0.5946], ["N", 0.3389, 0.0025, 0.5911], ["N", 0.1738, 0.168, 0.592], ["N", 0.3341, 0.4991, 0.5929], ["N", 0.4968, 0.8283, 0.5931], ["N", 0.506, 0.3362, 0.5923], ["N", 0.6708, 0.6695, 0.5935], ["N", 0.8338, 0.9988, 0.5927], ["N", 0.6682, 0.1693, 0.5934], ["N", 0.8373, 0.5006, 0.5929], ["N", 0.0001, 0.8351, 0.5928], ["N", 0.9997, 0.3341, 0.5914], ["Ga", 0.1675, 0.6667, 0.5515], ["Ga", 0.334, 0.0005, 0.5498], ["Ga", 0.1677, 0.1665, 0.5502], ["Ga", 0.3334, 0.5005, 0.5505], ["Ga", 0.499, 0.8319, 0.5508], ["Ga", 0.5009, 0.3334, 0.5503], ["Ga", 0.668, 0.6676, 0.5508], ["Ga", 0.8335, 0.9994, 0.5506], ["Ga", 0.6667, 0.1674, 0.5506], ["Ga", 0.834, 0.5, 0.5508], ["Ga", 0.9998, 0.8337, 0.5508], ["Ga", 0.9996, 0.3338, 0.5499], ["N", 0.0, 0.5, 0.5367], ["N", 0.1667, 0.8333, 0.5367], ["N", 0.0, 0.0, 0.5367], ["N", 0.1667, 0.3333, 0.5367], ["N", 0.3333, 0.6667, 0.5367], ["N", 0.3333, 0.1667, 0.5367], ["N", 0.5, 0.5, 0.5367], ["N", 0.6667, 0.8333, 0.5367], ["N", 0.5, 0.0, 0.5367], ["N", 0.6667, 0.3333, 0.5367], ["N", 0.8333, 0.6667, 0.5367], ["N", 0.8333, 0.1667, 0.5367], ["Ga", 0.0, 0.5, 0.4944], ["Ga", 0.1667, 0.8333, 0.4944], ["Ga", 0.0, 0.0, 0.4944], ["Ga", 0.1667, 0.3333, 0.4944], ["Ga", 0.3333, 0.6667, 0.4944], ["Ga", 0.3333, 0.1667, 0.4944], ["Ga", 0.5, 0.5, 0.4944], ["Ga", 0.6667, 0.8333, 0.4944], ["Ga", 0.5, 0.0, 0.4944], ["Ga", 0.6667, 0.3333, 0.4944], ["Ga", 0.8333, 0.6667, 0.4944], ["Ga", 0.8333, 0.1667, 0.4944], ["N", 0.1667, 0.6667, 0.4806], ["N", 0.3333, 1.0, 0.4806], ["N", 0.1667, 0.1667, 0.4806], ["N", 0.3333, 0.5, 0.4806], ["N", 0.5, 0.8333, 0.4806], ["N", 0.5, 0.3333, 0.4806], ["N", 0.6667, 0.6667, 0.4806], ["N", 0.8333, 1.0, 0.4806], ["N", 0.6667, 0.1667, 0.4806], ["N", 0.8333, 0.5, 0.4806], ["N", 0.0, 0.8333, 0.4806], ["N", 1.0, 0.3333, 0.4806], ["Ga", 0.1667, 0.6667, 0.4382], ["Ga", 0.3333, 1.0, 0.4382], ["Ga", 0.1667, 0.1667, 0.4382], ["Ga", 0.3333, 0.5, 0.4382], ["Ga", 0.5, 0.8333, 0.4382], ["Ga", 0.5, 0.3333, 0.4382], ["Ga", 0.6667, 0.6667, 0.4382], ["Ga", 0.8333, 1.0, 0.4382], ["Ga", 0.6667, 0.1667, 0.4382], ["Ga", 0.8333, 0.5, 0.4382], ["Ga", 0.0, 0.8333, 0.4382], ["Ga", 1.0, 0.3333, 0.4382], ["N", 0.0, 0.5, 0.4244], ["N", 0.1667, 0.8333, 0.4244], ["N", 0.0, 0.0, 0.4244], ["N", 0.1667, 0.3333, 0.4244], ["N", 0.3333, 0.6667, 0.4244], ["N", 0.3333, 0.1667, 0.4244], ["N", 0.5, 0.5, 0.4244], ["N", 0.6667, 0.8333, 0.4244], ["N", 0.5, 0.0, 0.4244], ["N", 0.6667, 0.3333, 0.4244], ["N", 0.8333, 0.6667, 0.4244], ["N", 0.8333, 0.1667, 0.4244], ["Ga", 0.0, 0.5, 0.3821], ["Ga", 0.1667, 0.8333, 0.3821], ["Ga", 0.0, 0.0, 0.3821], ["Ga", 0.1667, 0.3333, 0.3821], ["Ga", 0.3333, 0.6667, 0.3821], ["Ga", 0.3333, 0.1667, 0.3821], ["Ga", 0.5, 0.5, 0.3821], ["Ga", 0.6667, 0.8333, 0.3821], ["Ga", 0.5, 0.0, 0.3821], ["Ga", 0.6667, 0.3333, 0.3821], ["Ga", 0.8333, 0.6667, 0.3821], ["Ga", 0.8333, 0.1667, 0.3821], ["N", 0.1667, 0.6667, 0.3682], ["N", 0.3333, 1.0, 0.3682], ["N", 0.1667, 0.1667, 0.3682], ["N", 0.3333, 0.5, 0.3682], ["N", 0.5, 0.8333, 0.3682], ["N", 0.5, 0.3333, 0.3682], ["N", 0.6667, 0.6667, 0.3682], ["N", 0.8333, 1.0, 0.3682], ["N", 0.6667, 0.1667, 0.3682], ["N", 0.8333, 0.5, 0.3682], ["N", 0.0, 0.8333, 0.3682], ["N", 1.0, 0.3333, 0.3682], ["H", 0.3333, 1.0, 0.3462], ["H", 0.1667, 0.1667, 0.3462], ["H", 0.3333, 0.5, 0.3462], ["H", 0.5, 0.8333, 0.3462], ["H", 0.6667, 0.6667, 0.3462], ["H", 0.6667, 0.1667, 0.3462], ["H", 0.8333, 0.5, 0.3462], ["H", 0.0, 0.8333, 0.3462], ["H", 1.0, 0.3333, 0.3462], ["Ga", 0.9953, 0.4991, 0.0012], ["Ga", 0.166, 0.8321, 0.9994], ["Ga", 0.0047, 0.0045, 0.9964], ["Ga", 0.1579, 0.3303, 0.9967], ["Ga", 0.3295, 0.665, 0.0073], ["Ga", 0.3355, 0.1692, 0.999], ["Ga", 0.4973, 0.4984, 0.999], ["Ga", 0.6618, 0.8294, 0.9978], ["Ga", 0.4987, 0.9953, 0.0013], ["Ga", 0.6598, 0.3322, 0.0022], ["Ga", 0.8279, 0.6651, 0.0065], ["Ga", 0.8246, 0.1705, 0.9959], ["N", 0.1627, 0.6651, 0.015], ["N", 0.3325, 0.9999, 0.0133], ["N", 0.1672, 0.1695, 0.0127], ["N", 0.3262, 0.4953, 0.0127], ["N", 0.4983, 0.8267, 0.0159], ["N", 0.4943, 0.3327, 0.0152], ["N", 0.6612, 0.6634, 0.0152], ["N", 0.8326, 0.003, 0.0095], ["N", 0.6635, 0.1657, 0.0144], ["N", 0.8285, 0.4995, 0.0158], ["N", 0.998, 0.834, 0.0126], ["N", 0.9926, 0.3291, 0.0129], ["Ga", 0.1649, 0.6665, 0.0572], ["Ga", 0.3339, 0.001, 0.0557], ["Ga", 0.1672, 0.1676, 0.055], ["Ga", 0.3321, 0.497, 0.0561], ["Ga", 0.5014, 0.8336, 0.0574], ["Ga", 0.4988, 0.3329, 0.0564], ["Ga", 0.6644, 0.666, 0.0569], ["Ga", 0.8338, 0.0013, 0.054], ["Ga", 0.6676, 0.1667, 0.0562], ["Ga", 0.8325, 0.4989, 0.0575], ["Ga", 0.0012, 0.8354, 0.0561], ["Ga", 0.9988, 0.3315, 0.0552], ["N", 0.0, 0.5, 0.07], ["N", 0.1667, 0.8333, 0.07], ["N", 0.0, 0.0, 0.07], ["N", 0.1667, 0.3333, 0.07], ["N", 0.3333, 0.6667, 0.07], ["N", 0.3333, 0.1667, 0.07], ["N", 0.5, 0.5, 0.07], ["N", 0.6667, 0.8333, 0.07], ["N", 0.5, 0.0, 0.07], ["N", 0.6667, 0.3333, 0.07], ["N", 0.8333, 0.6667, 0.07], ["N", 0.8333, 0.1667, 0.07], ["Ga", 0.0, 0.5, 0.1123], ["Ga", 0.1667, 0.8333, 0.1123], ["Ga", 0.0, 0.0, 0.1123], ["Ga", 0.1667, 0.3333, 0.1123], ["Ga", 0.3333, 0.6667, 0.1123], ["Ga", 0.3333, 0.1667, 0.1123], ["Ga", 0.5, 0.5, 0.1123], ["Ga", 0.6667, 0.8333, 0.1123], ["Ga", 0.5, 0.0, 0.1123], ["Ga", 0.6667, 0.3333, 0.1123], ["Ga", 0.8333, 0.6667, 0.1123], ["Ga", 0.8333, 0.1667, 0.1123], ["N", 0.1667, 0.6667, 0.1262], ["N", 0.3333, 1.0, 0.1262], ["N", 0.1667, 0.1667, 0.1262], ["N", 0.3333, 0.5, 0.1262], ["N", 0.5, 0.8333, 0.1262], ["N", 0.5, 0.3333, 0.1262], ["N", 0.6667, 0.6667, 0.1262], ["N", 0.8333, 1.0, 0.1262], ["N", 0.6667, 0.1667, 0.1262], ["N", 0.8333, 0.5, 0.1262], ["N", 0.0, 0.8333, 0.1262], ["N", 1.0, 0.3333, 0.1262], ["Ga", 0.1667, 0.6667, 0.1685], ["Ga", 0.3333, 1.0, 0.1685], ["Ga", 0.1667, 0.1667, 0.1685], ["Ga", 0.3333, 0.5, 0.1685], ["Ga", 0.5, 0.8333, 0.1685], ["Ga", 0.5, 0.3333, 0.1685], ["Ga", 0.6667, 0.6667, 0.1685], ["Ga", 0.8333, 1.0, 0.1685], ["Ga", 0.6667, 0.1667, 0.1685], ["Ga", 0.8333, 0.5, 0.1685], ["Ga", 0.0, 0.8333, 0.1685], ["Ga", 1.0, 0.3333, 0.1685], ["N", 0.0, 0.5, 0.1823], ["N", 0.1667, 0.8333, 0.1823], ["N", 0.0, 0.0, 0.1823], ["N", 0.1667, 0.3333, 0.1823], ["N", 0.3333, 0.6667, 0.1823], ["N", 0.3333, 0.1667, 0.1823], ["N", 0.5, 0.5, 0.1823], ["N", 0.6667, 0.8333, 0.1823], ["N", 0.5, 0.0, 0.1823], ["N", 0.6667, 0.3333, 0.1823], ["N", 0.8333, 0.6667, 0.1823], ["N", 0.8333, 0.1667, 0.1823], ["Ga", 0.0, 0.5, 0.2246], ["Ga", 0.1667, 0.8333, 0.2246], ["Ga", 0.0, 0.0, 0.2246], ["Ga", 0.1667, 0.3333, 0.2246], ["Ga", 0.3333, 0.6667, 0.2246], ["Ga", 0.3333, 0.1667, 0.2246], ["Ga", 0.5, 0.5, 0.2246], ["Ga", 0.6667, 0.8333, 0.2246], ["Ga", 0.5, 0.0, 0.2246], ["Ga", 0.6667, 0.3333, 0.2246], ["Ga", 0.8333, 0.6667, 0.2246], ["Ga", 0.8333, 0.1667, 0.2246], ["N", 0.1667, 0.6667, 0.2385], ["N", 0.3333, 1.0, 0.2385], ["N", 0.1667, 0.1667, 0.2385], ["N", 0.3333, 0.5, 0.2385], ["N", 0.5, 0.8333, 0.2385], ["N", 0.5, 0.3333, 0.2385], ["N", 0.6667, 0.6667, 0.2385], ["N", 0.8333, 1.0, 0.2385], ["N", 0.6667, 0.1667, 0.2385], ["N", 0.8333, 0.5, 0.2385], ["N", 0.0, 0.8333, 0.2385], ["N", 1.0, 0.3333, 0.2385], ["H", 0.3333, 1.0, 0.2605], ["H", 0.1667, 0.1667, 0.2605], ["H", 0.3333, 0.5, 0.2605], ["H", 0.5, 0.8333, 0.2605], ["H", 0.6667, 0.6667, 0.2605], ["H", 0.6667, 0.1667, 0.2605], ["H", 0.8333, 0.5, 0.2605], ["H", 0.0, 0.8333, 0.2605], ["H", 1.0, 0.3333, 0.2605], ["O", 0.6367, 0.8302, 0.7901], ["O", 0.7433, 0.5322, 0.9284], ["O", 0.5265, 0.0551, 0.697], ["Si", 0.2109, 0.0985, 0.7285], ["Hf", 0.4796, 0.834, 0.8171], ["Si", 0.1301, 0.3088, 0.9241], ["O", 0.8754, 0.7417, 0.7608], ["O", 0.2162, 0.3114, 0.7892], ["Si", 0.1262, 0.3724, 0.7738], ["O", 0.2662, 0.2658, 0.7252], ["O", 0.6322, 0.6501, 0.8518], ["O", 0.6428, 0.2958, 0.9064], ["Hf", 0.5793, 0.8532, 0.7505], ["Hf", 0.8719, 0.8033, 0.7214], ["O", 0.9637, 0.2901, 0.8505], ["O", 0.528, 0.2423, 0.8087], ["O", 0.3962, 0.1952, 0.6449], ["Si", 0.6887, 0.3642, 0.8054], ["O", 0.5885, 0.2528, 0.7356], ["O", 0.0658, 0.0163, 0.9592], ["O", 0.288, 0.1077, 0.8304], ["O", 0.475, 0.4715, 0.9608], ["O", 0.9955, 0.7374, 0.6973], ["O", 0.0393, 0.4049, 0.7986], ["Si", 0.2692, 0.5892, 0.8465], ["O", 0.042, 0.2589, 0.6899], ["O", 0.1998, 0.7157, 0.9118], ["Hf", 0.8186, 0.3893, 0.9361], ["Hf", 0.6602, 0.0021, 0.6733], ["Hf", 0.8748, 0.5401, 0.6753], ["O", 0.3269, 0.6144, 0.6495], ["O", 0.2687, 0.797, 0.6893], ["O", 0.7828, 0.9181, 0.7372], ["Si", 0.6636, 0.7953, 0.9289], ["O", 0.5143, 0.703, 0.9137], ["O", 0.9627, 0.4991, 0.9637], ["Si", 0.2023, 0.0913, 0.9387], ["Si", 0.916, 0.2761, 0.8172], ["Hf", 0.1587, 0.4712, 0.6723], ["O", 0.1495, 0.747, 0.7413], ["O", 0.6442, 0.3315, 0.9635], ["O", 0.1097, 0.3155, 0.9585], ["Si", 0.436, 0.1101, 0.8307], ["O", 0.0139, 0.2536, 0.7527], ["Hf", 0.3407, 0.9843, 0.6711], ["O", 0.8989, 0.0331, 0.8613], ["O", 0.2732, 0.6411, 0.8137], ["O", 0.0394, 0.0158, 0.7242], ["O", 0.9878, 0.2186, 0.9054], ["O", 0.8495, 0.6428, 0.8745], ["O", 0.5106, 0.4878, 0.6454], ["O", 0.1987, 0.8189, 0.9622], ["O", 0.836, 0.1549, 0.6453], ["Si", 0.9761, 0.1515, 0.6606], ["O", 0.7244, 0.4798, 0.8301], ["O", 0.7759, 0.186, 0.9547], ["O", 0.7491, 0.1553, 0.8816], ["Si", 0.6432, 0.0378, 0.9404], ["O", 0.0255, 0.0538, 0.6445], ["O", 0.8966, 0.1296, 0.805], ["O", 0.7718, 0.4931, 0.7148], ["O", 0.201, 0.4695, 0.9108], ["Si", 0.8995, 0.1681, 0.8756], ["Si", 0.1224, 0.5567, 0.8991], ["O", 0.2033, 0.5184, 0.7568], ["Hf", 0.1915, 0.6743, 0.7766], ["Si", 0.6067, 0.1545, 0.8895], ["Si", 0.4105, 0.3969, 0.7147], ["Hf", 0.5396, 0.6718, 0.6762], ["O", 0.843, 0.7469, 0.8205], ["O", 0.4195, 0.7275, 0.8561], ["O", 0.06, 0.5488, 0.6989], ["O", 0.4856, 0.3465, 0.6909], ["O", 0.3976, 0.7962, 0.7707], ["O", 0.4849, 0.4272, 0.8968], ["Si", 0.1531, 0.8134, 0.9292], ["Si", 0.9525, 0.7866, 0.7924], ["O", 0.7209, 0.9616, 0.9266], ["O", 0.5446, 0.9517, 0.9668], ["O", 0.4124, 0.9672, 0.8165], ["O", 0.7017, 0.6908, 0.6972], ["O", 0.6703, 0.3666, 0.6496], ["O", 0.5103, 0.997, 0.6452], ["Hf", 0.8089, 0.9443, 0.8239], ["O", 0.6721, 0.7643, 0.9627], ["O", 0.0044, 0.9557, 0.7966], ["O", 0.9584, 0.4657, 0.9049], ["O", 0.6347, 0.8293, 0.6468], ["O", 0.0617, 0.7339, 0.7966], ["O", 0.2161, 0.2234, 0.9196], ["O", 0.1183, 0.3165, 0.6431], ["O", 0.7739, 0.7718, 0.9101], ["Si", 0.623, 0.1377, 0.7245], ["O", 0.3028, 0.4672, 0.8536], ["O", 0.652, 0.9561, 0.8375], ["O", 0.8531, 0.6502, 0.6462], ["O", 0.7178, 0.4411, 0.7738], ["O", 0.7798, 0.2899, 0.8111], ["O", 0.1968, 0.8994, 0.6423], ["Hf", 0.9163, 0.1194, 0.7231], ["O", 0.1396, 0.5773, 0.8642], ["Si", 0.5153, 0.3482, 0.6572], ["Si", 0.129, 0.7164, 0.7078], ["Hf", 0.5215, 0.3675, 0.934], ["O", 0.5399, 0.0417, 0.9158], ["O", 0.2143, 0.9767, 0.9186], ["Hf", 0.4725, 0.5791, 0.8795], ["O", 0.5546, 0.8274, 0.7017], ["O", 0.8542, 0.017, 0.683], ["O", 0.25, 0.0787, 0.7612], ["O", 0.5329, 0.4597, 0.7395], ["O", 0.7705, 0.1739, 0.7083], ["O", 0.3701, 0.5056, 0.6987], ["O", 0.5061, 0.1304, 0.8623], ["Hf", 0.1929, 0.127, 0.7972], ["Si", 0.7598, 0.6235, 0.8456], ["O", 0.6179, 0.0433, 0.7515], ["Si", 0.8384, 0.671, 0.909], ["Si", 0.6596, 0.4199, 0.7407], ["O", 0.9871, 0.7424, 0.9244], ["O", 0.2717, 0.0488, 0.7033], ["O", 0.001, 0.4887, 0.6481], ["O", 0.3496, 0.174, 0.958]]}, "structure_after_r2scan": {"lattice_angstrom": [[9.567, 5.524, 0.0], [-9.567, 5.524, 0.0], [0.0, 0.0, 46.244]], "sites_fractional": [["Ga", 0.0012, 0.4985, 0.6073], ["Ga", 0.1692, 0.838, 0.6063], ["Ga", 0.0052, 0.0034, 0.6071], ["Ga", 0.1653, 0.3301, 0.6046], ["Ga", 0.3333, 0.662, 0.6095], ["Ga", 0.3388, 0.1663, 0.6057], ["Ga", 0.5024, 0.5013, 0.6049], ["Ga", 0.6665, 0.8346, 0.607], ["Ga", 0.5007, 0.9983, 0.6058], ["Ga", 0.6722, 0.3377, 0.6072], ["Ga", 0.8382, 0.6683, 0.6079], ["Ga", 0.8352, 0.1678, 0.6052], ["N", 0.1691, 0.667, 0.5945], ["N", 0.3388, 0.0026, 0.5914], ["N", 0.1737, 0.168, 0.5921], ["N", 0.3341, 0.4987, 0.5929], ["N", 0.497, 0.8286, 0.5932], ["N", 0.506, 0.3362, 0.5923], ["N", 0.6705, 0.6693, 0.5937], ["N", 0.8337, 0.999, 0.5928], ["N", 0.6683, 0.1693, 0.5935], ["N", 0.8369, 0.5008, 0.5931], ["N", 0.0004, 0.8354, 0.593], ["N", 0.9996, 0.334, 0.5915], ["Ga", 0.1674, 0.6667, 0.5515], ["Ga", 0.3341, 0.0005, 0.5501], ["Ga", 0.1677, 0.1666, 0.5503], ["Ga", 0.3333, 0.5004, 0.5506], ["Ga", 0.4989, 0.832, 0.551], ["Ga", 0.5009, 0.3334, 0.5504], ["Ga", 0.6681, 0.6677, 0.551], ["Ga", 0.8334, 0.9994, 0.5507], ["Ga", 0.6667, 0.1674, 0.5508], ["Ga", 0.8339, 0.5001, 0.5509], ["Ga", 0.9998, 0.8337, 0.551], ["Ga", 0.9996, 0.3338, 0.55], ["N", 0.0, 0.5, 0.5367], ["N", 0.1667, 0.8333, 0.5367], ["N", 0.0, 0.0, 0.5367], ["N", 0.1667, 0.3333, 0.5367], ["N", 0.3333, 0.6667, 0.5367], ["N", 0.3333, 0.1667, 0.5367], ["N", 0.5, 0.5, 0.5367], ["N", 0.6667, 0.8333, 0.5367], ["N", 0.5, 0.0, 0.5367], ["N", 0.6667, 0.3333, 0.5367], ["N", 0.8333, 0.6667, 0.5367], ["N", 0.8333, 0.1667, 0.5367], ["Ga", 0.0, 0.5, 0.4944], ["Ga", 0.1667, 0.8333, 0.4944], ["Ga", 0.0, 0.0, 0.4944], ["Ga", 0.1667, 0.3333, 0.4944], ["Ga", 0.3333, 0.6667, 0.4944], ["Ga", 0.3333, 0.1667, 0.4944], ["Ga", 0.5, 0.5, 0.4944], ["Ga", 0.6667, 0.8333, 0.4944], ["Ga", 0.5, 0.0, 0.4944], ["Ga", 0.6667, 0.3333, 0.4944], ["Ga", 0.8333, 0.6667, 0.4944], ["Ga", 0.8333, 0.1667, 0.4944], ["N", 0.1667, 0.6667, 0.4806], ["N", 0.3333, 1.0, 0.4806], ["N", 0.1667, 0.1667, 0.4806], ["N", 0.3333, 0.5, 0.4806], ["N", 0.5, 0.8333, 0.4806], ["N", 0.5, 0.3333, 0.4806], ["N", 0.6667, 0.6667, 0.4806], ["N", 0.8333, 1.0, 0.4806], ["N", 0.6667, 0.1667, 0.4806], ["N", 0.8333, 0.5, 0.4806], ["N", 0.0, 0.8333, 0.4806], ["N", 1.0, 0.3333, 0.4806], ["Ga", 0.1667, 0.6667, 0.4382], ["Ga", 0.3333, 1.0, 0.4382], ["Ga", 0.1667, 0.1667, 0.4382], ["Ga", 0.3333, 0.5, 0.4382], ["Ga", 0.5, 0.8333, 0.4382], ["Ga", 0.5, 0.3333, 0.4382], ["Ga", 0.6667, 0.6667, 0.4382], ["Ga", 0.8333, 1.0, 0.4382], ["Ga", 0.6667, 0.1667, 0.4382], ["Ga", 0.8333, 0.5, 0.4382], ["Ga", 0.0, 0.8333, 0.4382], ["Ga", 1.0, 0.3333, 0.4382], ["N", 0.0, 0.5, 0.4244], ["N", 0.1667, 0.8333, 0.4244], ["N", 0.0, 0.0, 0.4244], ["N", 0.1667, 0.3333, 0.4244], ["N", 0.3333, 0.6667, 0.4244], ["N", 0.3333, 0.1667, 0.4244], ["N", 0.5, 0.5, 0.4244], ["N", 0.6667, 0.8333, 0.4244], ["N", 0.5, 0.0, 0.4244], ["N", 0.6667, 0.3333, 0.4244], ["N", 0.8333, 0.6667, 0.4244], ["N", 0.8333, 0.1667, 0.4244], ["Ga", 0.0, 0.5, 0.3821], ["Ga", 0.1667, 0.8333, 0.3821], ["Ga", 0.0, 0.0, 0.3821], ["Ga", 0.1667, 0.3333, 0.3821], ["Ga", 0.3333, 0.6667, 0.3821], ["Ga", 0.3333, 0.1667, 0.3821], ["Ga", 0.5, 0.5, 0.3821], ["Ga", 0.6667, 0.8333, 0.3821], ["Ga", 0.5, 0.0, 0.3821], ["Ga", 0.6667, 0.3333, 0.3821], ["Ga", 0.8333, 0.6667, 0.3821], ["Ga", 0.8333, 0.1667, 0.3821], ["N", 0.1667, 0.6667, 0.3682], ["N", 0.3333, 1.0, 0.3682], ["N", 0.1667, 0.1667, 0.3682], ["N", 0.3333, 0.5, 0.3682], ["N", 0.5, 0.8333, 0.3682], ["N", 0.5, 0.3333, 0.3682], ["N", 0.6667, 0.6667, 0.3682], ["N", 0.8333, 1.0, 0.3682], ["N", 0.6667, 0.1667, 0.3682], ["N", 0.8333, 0.5, 0.3682], ["N", 0.0, 0.8333, 0.3682], ["N", 1.0, 0.3333, 0.3682], ["H", 0.3333, 1.0, 0.3462], ["H", 0.1667, 0.1667, 0.3462], ["H", 0.3333, 0.5, 0.3462], ["H", 0.5, 0.8333, 0.3462], ["H", 0.6667, 0.6667, 0.3462], ["H", 0.6667, 0.1667, 0.3462], ["H", 0.8333, 0.5, 0.3462], ["H", 0.0, 0.8333, 0.3462], ["H", 1.0, 0.3333, 0.3462], ["Ga", 0.9958, 0.5004, 0.0013], ["Ga", 0.1674, 0.8333, 0.9995], ["Ga", 0.0059, 0.0049, 0.9965], ["Ga", 0.158, 0.3304, 0.9971], ["Ga", 0.3297, 0.6654, 0.0065], ["Ga", 0.3365, 0.17, 0.9991], ["Ga", 0.4978, 0.499, 0.9993], ["Ga", 0.6639, 0.8315, 0.9974], ["Ga", 0.5008, 0.9954, 0.0009], ["Ga", 0.6613, 0.3334, 0.0022], ["Ga", 0.8274, 0.6668, 0.0054], ["Ga", 0.8264, 0.1716, 0.996], ["N", 0.1637, 0.6662, 0.0151], ["N", 0.335, 0.0011, 0.0132], ["N", 0.1683, 0.1701, 0.0129], ["N", 0.3264, 0.4956, 0.0128], ["N", 0.4989, 0.8266, 0.0156], ["N", 0.4956, 0.3334, 0.0152], ["N", 0.6612, 0.6649, 0.0152], ["N", 0.8348, 0.0046, 0.0099], ["N", 0.6647, 0.1666, 0.0143], ["N", 0.8292, 0.5017, 0.0156], ["N", 0.9989, 0.8345, 0.0125], ["N", 0.9936, 0.3305, 0.0131], ["Ga", 0.1653, 0.6666, 0.057], ["Ga", 0.3344, 0.0013, 0.0556], ["Ga", 0.1673, 0.1676, 0.055], ["Ga", 0.332, 0.4972, 0.0559], ["Ga", 0.5014, 0.8335, 0.0572], ["Ga", 0.4989, 0.3329, 0.0564], ["Ga", 0.6646, 0.6662, 0.0567], ["Ga", 0.8341, 0.0016, 0.0539], ["Ga", 0.6675, 0.1668, 0.056], ["Ga", 0.8325, 0.4995, 0.0572], ["Ga", 0.0009, 0.8351, 0.0559], ["Ga", 0.9987, 0.3315, 0.0552], ["N", 0.0, 0.5, 0.07], ["N", 0.1667, 0.8333, 0.07], ["N", 0.0, 0.0, 0.07], ["N", 0.1667, 0.3333, 0.07], ["N", 0.3333, 0.6667, 0.07], ["N", 0.3333, 0.1667, 0.07], ["N", 0.5, 0.5, 0.07], ["N", 0.6667, 0.8333, 0.07], ["N", 0.5, 0.0, 0.07], ["N", 0.6667, 0.3333, 0.07], ["N", 0.8333, 0.6667, 0.07], ["N", 0.8333, 0.1667, 0.07], ["Ga", 0.0, 0.5, 0.1123], ["Ga", 0.1667, 0.8333, 0.1123], ["Ga", 0.0, 0.0, 0.1123], ["Ga", 0.1667, 0.3333, 0.1123], ["Ga", 0.3333, 0.6667, 0.1123], ["Ga", 0.3333, 0.1667, 0.1123], ["Ga", 0.5, 0.5, 0.1123], ["Ga", 0.6667, 0.8333, 0.1123], ["Ga", 0.5, 0.0, 0.1123], ["Ga", 0.6667, 0.3333, 0.1123], ["Ga", 0.8333, 0.6667, 0.1123], ["Ga", 0.8333, 0.1667, 0.1123], ["N", 0.1667, 0.6667, 0.1262], ["N", 0.3333, 1.0, 0.1262], ["N", 0.1667, 0.1667, 0.1262], ["N", 0.3333, 0.5, 0.1262], ["N", 0.5, 0.8333, 0.1262], ["N", 0.5, 0.3333, 0.1262], ["N", 0.6667, 0.6667, 0.1262], ["N", 0.8333, 1.0, 0.1262], ["N", 0.6667, 0.1667, 0.1262], ["N", 0.8333, 0.5, 0.1262], ["N", 0.0, 0.8333, 0.1262], ["N", 1.0, 0.3333, 0.1262], ["Ga", 0.1667, 0.6667, 0.1685], ["Ga", 0.3333, 1.0, 0.1685], ["Ga", 0.1667, 0.1667, 0.1685], ["Ga", 0.3333, 0.5, 0.1685], ["Ga", 0.5, 0.8333, 0.1685], ["Ga", 0.5, 0.3333, 0.1685], ["Ga", 0.6667, 0.6667, 0.1685], ["Ga", 0.8333, 1.0, 0.1685], ["Ga", 0.6667, 0.1667, 0.1685], ["Ga", 0.8333, 0.5, 0.1685], ["Ga", 0.0, 0.8333, 0.1685], ["Ga", 1.0, 0.3333, 0.1685], ["N", 0.0, 0.5, 0.1823], ["N", 0.1667, 0.8333, 0.1823], ["N", 0.0, 0.0, 0.1823], ["N", 0.1667, 0.3333, 0.1823], ["N", 0.3333, 0.6667, 0.1823], ["N", 0.3333, 0.1667, 0.1823], ["N", 0.5, 0.5, 0.1823], ["N", 0.6667, 0.8333, 0.1823], ["N", 0.5, 0.0, 0.1823], ["N", 0.6667, 0.3333, 0.1823], ["N", 0.8333, 0.6667, 0.1823], ["N", 0.8333, 0.1667, 0.1823], ["Ga", 0.0, 0.5, 0.2246], ["Ga", 0.1667, 0.8333, 0.2246], ["Ga", 0.0, 0.0, 0.2246], ["Ga", 0.1667, 0.3333, 0.2246], ["Ga", 0.3333, 0.6667, 0.2246], ["Ga", 0.3333, 0.1667, 0.2246], ["Ga", 0.5, 0.5, 0.2246], ["Ga", 0.6667, 0.8333, 0.2246], ["Ga", 0.5, 0.0, 0.2246], ["Ga", 0.6667, 0.3333, 0.2246], ["Ga", 0.8333, 0.6667, 0.2246], ["Ga", 0.8333, 0.1667, 0.2246], ["N", 0.1667, 0.6667, 0.2385], ["N", 0.3333, 1.0, 0.2385], ["N", 0.1667, 0.1667, 0.2385], ["N", 0.3333, 0.5, 0.2385], ["N", 0.5, 0.8333, 0.2385], ["N", 0.5, 0.3333, 0.2385], ["N", 0.6667, 0.6667, 0.2385], ["N", 0.8333, 1.0, 0.2385], ["N", 0.6667, 0.1667, 0.2385], ["N", 0.8333, 0.5, 0.2385], ["N", 0.0, 0.8333, 0.2385], ["N", 1.0, 0.3333, 0.2385], ["H", 0.3333, 1.0, 0.2605], ["H", 0.1667, 0.1667, 0.2605], ["H", 0.3333, 0.5, 0.2605], ["H", 0.5, 0.8333, 0.2605], ["H", 0.6667, 0.6667, 0.2605], ["H", 0.6667, 0.1667, 0.2605], ["H", 0.8333, 0.5, 0.2605], ["H", 0.0, 0.8333, 0.2605], ["H", 1.0, 0.3333, 0.2605], ["O", 0.6426, 0.8338, 0.7905], ["O", 0.7522, 0.5372, 0.9281], ["O", 0.5253, 0.0513, 0.6978], ["Si", 0.2135, 0.1008, 0.7288], ["Hf", 0.4862, 0.8379, 0.8175], ["Si", 0.1342, 0.3117, 0.9243], ["O", 0.8821, 0.7466, 0.7612], ["O", 0.2214, 0.3162, 0.7896], ["Si", 0.1316, 0.3762, 0.7738], ["O", 0.2698, 0.2679, 0.7254], ["O", 0.6396, 0.6517, 0.8529], ["O", 0.6462, 0.2971, 0.907], ["Hf", 0.5822, 0.8527, 0.7508], ["Hf", 0.8767, 0.8087, 0.722], ["O", 0.9689, 0.2958, 0.8505], ["O", 0.5316, 0.2441, 0.8094], ["O", 0.394, 0.1946, 0.6451], ["Si", 0.692, 0.3654, 0.8057], ["O", 0.5867, 0.2497, 0.7364], ["O", 0.0724, 0.0183, 0.9596], ["O", 0.2908, 0.1096, 0.831], ["O", 0.4846, 0.4788, 0.961], ["O", 0.9962, 0.7372, 0.6979], ["O", 0.0431, 0.4085, 0.7984], ["Si", 0.2779, 0.5935, 0.8471], ["O", 0.0419, 0.2609, 0.6901], ["O", 0.2117, 0.7205, 0.9128], ["Hf", 0.825, 0.3926, 0.9358], ["Hf", 0.6609, 0.0021, 0.6737], ["Hf", 0.8743, 0.5411, 0.6756], ["O", 0.3237, 0.6136, 0.6492], ["O", 0.2693, 0.796, 0.6901], ["O", 0.7865, 0.9212, 0.7376], ["Si", 0.6793, 0.8016, 0.9291], ["O", 0.5273, 0.7059, 0.9153], ["O", 0.9676, 0.5011, 0.9638], ["Si", 0.2076, 0.0946, 0.9388], ["Si", 0.9207, 0.2801, 0.8172], ["Hf", 0.1563, 0.4723, 0.6719], ["O", 0.1488, 0.7447, 0.7419], ["O", 0.6513, 0.3368, 0.9635], ["O", 0.1127, 0.3158, 0.9588], ["Si", 0.4389, 0.1122, 0.8313], ["O", 0.0195, 0.2569, 0.7528], ["Hf", 0.3406, 0.9823, 0.6717], ["O", 0.9053, 0.0388, 0.8614], ["O", 0.2798, 0.6437, 0.8143], ["O", 0.0423, 0.02, 0.7245], ["O", 0.9922, 0.2242, 0.9055], ["O", 0.8594, 0.6462, 0.8742], ["O", 0.5105, 0.4871, 0.6457], ["O", 0.2077, 0.824, 0.9626], ["O", 0.8358, 0.1551, 0.6455], ["Si", 0.9766, 0.1525, 0.6609], ["O", 0.7291, 0.4818, 0.8302], ["O", 0.782, 0.1894, 0.9547], ["O", 0.7546, 0.1604, 0.8819], ["Si", 0.652, 0.0403, 0.9403], ["O", 0.0253, 0.0543, 0.6447], ["O", 0.902, 0.1334, 0.8052], ["O", 0.772, 0.4878, 0.7149], ["O", 0.2084, 0.4738, 0.9116], ["Si", 0.9051, 0.1735, 0.8755], ["Si", 0.1317, 0.5621, 0.8997], ["O", 0.2106, 0.5231, 0.7571], ["Hf", 0.1973, 0.6775, 0.7772], ["Si", 0.6108, 0.1563, 0.8898], ["Si", 0.4148, 0.398, 0.715], ["Hf", 0.5451, 0.6726, 0.6769], ["O", 0.8473, 0.7493, 0.8206], ["O", 0.4279, 0.7316, 0.8568], ["O", 0.059, 0.5478, 0.6992], ["O", 0.4881, 0.3459, 0.6912], ["O", 0.4029, 0.8012, 0.7715], ["O", 0.4904, 0.4311, 0.8973], ["Si", 0.1632, 0.8184, 0.9294], ["Si", 0.9587, 0.7906, 0.7928], ["O", 0.7313, 0.9667, 0.9262], ["O", 0.5584, 0.9533, 0.9674], ["O", 0.4168, 0.9692, 0.8175], ["O", 0.7058, 0.6912, 0.6979], ["O", 0.6689, 0.3647, 0.6495], ["O", 0.5113, 0.9983, 0.6456], ["Hf", 0.8148, 0.9482, 0.824], ["O", 0.6971, 0.7757, 0.963], ["O", 0.0103, 0.9592, 0.7972], ["O", 0.9674, 0.4729, 0.9053], ["O", 0.6362, 0.8292, 0.6471], ["O", 0.0668, 0.737, 0.7975], ["O", 0.2188, 0.2251, 0.9197], ["O", 0.1174, 0.3167, 0.6432], ["O", 0.7886, 0.7795, 0.9097], ["Si", 0.6228, 0.1362, 0.7251], ["O", 0.3102, 0.4711, 0.8546], ["O", 0.6582, 0.9593, 0.838], ["O", 0.8499, 0.65, 0.6466], ["O", 0.7212, 0.4413, 0.774], ["O", 0.7831, 0.2912, 0.8113], ["O", 0.196, 0.8937, 0.643], ["Hf", 0.9177, 0.1228, 0.7235], ["O", 0.1499, 0.5838, 0.865], ["Si", 0.5148, 0.3471, 0.6574], ["Si", 0.1284, 0.7147, 0.7085], ["Hf", 0.5282, 0.3727, 0.9341], ["O", 0.5463, 0.0433, 0.9164], ["O", 0.2237, 0.9816, 0.919], ["Hf", 0.4809, 0.5848, 0.8803], ["O", 0.5584, 0.8277, 0.7021], ["O", 0.8557, 0.0186, 0.6835], ["O", 0.2515, 0.0806, 0.7616], ["O", 0.5358, 0.4592, 0.74], ["O", 0.7703, 0.1753, 0.7085], ["O", 0.3779, 0.5092, 0.6994], ["O", 0.5084, 0.1324, 0.8631], ["Hf", 0.1974, 0.1314, 0.7976], ["Si", 0.7667, 0.6261, 0.8456], ["O", 0.6226, 0.0434, 0.7519], ["Si", 0.8494, 0.6752, 0.9086], ["Si", 0.661, 0.4177, 0.741], ["O", 0.9975, 0.7461, 0.9243], ["O", 0.2731, 0.0487, 0.7037], ["O", 0.9992, 0.4885, 0.6481], ["O", 0.3538, 0.1796, 0.9584]]}, "definitions": "The barrier for holes is the channel's valence edge less the insulator's, and that for electrons is the insulator's conduction edge less the channel's. By our own rule, the glass's valence edge passes over one filled level for every 20 anions, which in oxides usually puts it 0.2 to 0.7 eV under the highest, and with nitrogen can put it further. Its conduction edge passes over up to as many empty levels that are spread over fewer than ten atoms.", "run_times": ["r²SCAN and HSE06 on the channel's crystal (4 atoms): 11 s on 16 vCPUs (Intel Xeon).", "melt, quench and vibrations of the glass with PET-MAD, 6 runs (105 atoms): 2,410 to 2,754 s each on 4 vCPUs (AMD EPYC).", "r²SCAN relaxation of the glass in the DFT code, 6 runs (105 atoms): 123 to 707 s each on 16 vCPUs (AMD EPYC, Intel Xeon).", "levels of the glass in the DFT code, once with HSE06 and twice with dielectric-dependent PBE0, 6 runs (105 atoms): 325 to 522 s each on 16 vCPUs (AMD EPYC).", "melt and quench of the insulator on the channel with PET-MAD, 10 runs (291 atoms): 1,073 to 6,388 s each on 16 vCPUs (AMD EPYC, Intel Xeon).", "r²SCAN relaxation of the stack in the DFT code, 10 runs (381 atoms): 471 to 1,426 s each on 16 vCPUs (AMD EPYC, Intel Xeon)."]}